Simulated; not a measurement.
{"formula": "Na3ScNp2S6", "space_group": "C2/m", "property": "effective masses", "method": {"name": "r²SCAN without spin–orbit coupling or phonons, as the bare bands' conductivity masses, averaged over each edge's carriers at 300 K", "program": "The DFT code and BoltzTraP2 26.3.1", "known_error": "We have no test on magnets or on f bands, whose masses depend strongly on the functional."}, "notes": ["A carrier's mass is the harmonic mean over directions.", "The distance to the next band is the least at one k-point, among the states within 0.1 eV of the edge.", "A density-of-states mass is that of one band with both spins which would hold as many carriers.", "The moments are held in their order, which a real crystal may have lost at 300 K. Another order, even of nearly the same energy, can halve or double a heavy mass.", "In reality an actinide's 5f bands are much changed by spin–orbit coupling and by correlation, which are left out, so the figures for any edge that is made of them are only a rough guide.", "Coordinates of k are in the reciprocal axes of the conventional cell.", "The remaining notes are on the crystal's structure and ground state.", "A partly filled 5f shell has several states in r²SCAN, and a calculation can end in one that is up to 0.1 eV per atom above the lowest, with another gap and another ranking of the magnetic orders.", "The ground state's moments on neptunium are the spins alone, without the orbital moments that spin–orbit coupling brings. The real moments on neptunium, and their order, may be quite different, or they may vanish.", "r²SCAN puts the filled 5f levels of neptunium too high and the empty ones too low, so the real gap may be much wider than r²SCAN's.", "With spin–orbit coupling a gap in r²SCAN is usually too narrow, so it needn't be nearer the real one than the gap without.", "r²SCAN can choose the wrong magnetic order, or give one to a crystal that really has none."], "caution": "Some of these results are doubtful; see the notes after them.", "structure": {"cell": {"a": 6.915, "b": 11.983, "c": 6.988, "beta": 109.32}, "sites": [["Na", "2a", 0, 0, 0], ["Na", "4g", 0, 0.3334, 0], ["Sc", "2d", 0, 0.5, 0.5], ["Np", "4h", 0, 0.1667, 0.5], ["S", "4i", 0.2605, 0, 0.725], ["S", "8j", 0.2335, 0.3424, 0.7275]], "relaxed_in": "r²SCAN", "starting_structure": "a calculated one from the Alexandria database"}, "values": {"electron_mass_mₑ": 0.45, "electron_masses_by_direction_mₑ": {"along b": 0.34, "along a": 0.38, "normal to the ab plane": 0.89}, "electron_density_of_states_mass_mₑ": 0.68, "effective_density_of_conduction_states_at_300_K_per_cm3": 1.4e+19, "conduction_bottom_at": "zone-boundary point k = (0, 1, 0)", "distance_to_the_next_conduction_band_of_its_spin_eV": 0.4, "distance_to_the_conduction_bottom_of_the_other_spin_eV": 0.34, "hole_mass_mₑ": 1.2, "hole_masses_by_direction_mₑ": {"along b": 0.78, "along a": 0.85, "normal to the ab plane": 29}, "hole_density_of_states_mass_mₑ": 1.7, "effective_density_of_valence_states_at_300_K_per_cm3": 5.6e+19, "valence_top_at": "Γ", "distance_to_the_next_valence_band_of_its_spin_eV": 0.0, "distance_to_the_valence_top_of_the_other_spin_eV": 2.11}, "ground_state": {"method": "r²SCAN", "program": "dft", "energy_above_hull_meV_per_atom": 13, "magnetic_order": "ferromagnetic", "kind_of_order_is_decided_in_this_method": false}, "notes_on_the_results": {"notes": ["Spin–orbit coupling, which is left out, takes much of r²SCAN's gap, so the real masses may be far from these, and even several times lighter.", "The gap of these bands, 0.52 eV, is well under HSE06's, 1.31, so their edges may be other states than the real ones, or have other shapes.", "The remaining notes are on the crystal's structure and ground state.", "The magnetic order is undecided, since the lowest states are too close to rank with confidence.", "The gap depends on the order: in r²SCAN and on the same k-points, another state, with opposed spins and no net moment, has a gap that is 0.13 eV wider."]}, "run_times": {"this_property": ["r²SCAN single point with band energies, 6 runs (12 atoms, 160 k-points, spin-polarised): from 3.4 min (bands at 261 k-points) to 9.4 min (bands at 124 k-points) on 16 vCPUs, summing to 34 min.", "BoltzTraP2, band interpolation and Boltzmann transport (12 atoms, 7 bands, 705 irreducible k-points): 35 s on 4 vCPUs (AMD EPYC).", "Together these used 9.1 vCPU-hours."]}}